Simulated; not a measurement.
{"formula": "C16H13ClN2S", "space_group": "P-1", "property": "electric field gradients and quadrupole couplings", "method": {"name": "r²SCAN+rVV10", "program": "dft", "known_error": "In our tests on 74 crystals, 83 quadrupole couplings of various elements lay typically 10% from the measured ones, and within 25% four times in five, though small ones can be far off."}, "notes": ["The gradients are for atoms at rest. Vzz is the tensor's principal value of largest size. A coupling is the size of eQVzz/h, for the isotope's tabulated quadrupole moment Q (Stone, IAEA, INDC(NDS)-0833, 2021). A site's number counts its element's sites in the structure's order.", "Our tests had no ²H, and no ¹⁴N in a molecule. Where water or a CH₃, NH₃ or NH₄ group turns, a measured coupling is an average, and can be far smaller."], "caution": "Some of these results are doubtful; see the notes after them.", "values": {"sites": {"C1": {"Vzz_1e21_V_per_m2": 3.08, "asymmetry": 0.26}, "C2": {"Vzz_1e21_V_per_m2": 2.06, "asymmetry": 0.26}, "C3": {"Vzz_1e21_V_per_m2": -3.56, "asymmetry": 0.66}, "C4": {"Vzz_1e21_V_per_m2": 2.95, "asymmetry": 0.07}, "C5": {"Vzz_1e21_V_per_m2": 3.02, "asymmetry": 0.28}, "C6": {"Vzz_1e21_V_per_m2": 2.6, "asymmetry": 0.32}, "C7": {"Vzz_1e21_V_per_m2": 0.68, "asymmetry": 0.96}, "C8": {"Vzz_1e21_V_per_m2": 3.57, "asymmetry": 0.13}, "C9": {"Vzz_1e21_V_per_m2": 0.69, "asymmetry": 0.81}, "C10": {"Vzz_1e21_V_per_m2": 0.83, "asymmetry": 0.44}, "C11": {"Vzz_1e21_V_per_m2": 1.06, "asymmetry": 0.65}, "C12": {"Vzz_1e21_V_per_m2": -1.78, "asymmetry": 0.63}, "C13": {"Vzz_1e21_V_per_m2": 1.92, "asymmetry": 0.47}, "C14": {"Vzz_1e21_V_per_m2": -2.42, "asymmetry": 0.23}, "C15": {"Vzz_1e21_V_per_m2": -3.66, "asymmetry": 0.06}, "C16": {"Vzz_1e21_V_per_m2": -1.35, "asymmetry": 0.62}, "H1": {"Vzz_1e21_V_per_m2": 2.89, "asymmetry": 0.05, "isotope": "2H", "quadrupole_coupling_size_MHz": 0.2, "highest_NQR_line_MHz": 0.152}, "H2": {"Vzz_1e21_V_per_m2": 2.73, "asymmetry": 0.02, "isotope": "2H", "quadrupole_coupling_size_MHz": 0.189, "highest_NQR_line_MHz": 0.143}, "H3": {"Vzz_1e21_V_per_m2": 2.77, "asymmetry": 0.02, "isotope": "2H", "quadrupole_coupling_size_MHz": 0.191, "highest_NQR_line_MHz": 0.145}, "H4": {"Vzz_1e21_V_per_m2": 2.84, "asymmetry": 0.07, "isotope": "2H", "quadrupole_coupling_size_MHz": 0.196, "highest_NQR_line_MHz": 0.15}, "H5": {"Vzz_1e21_V_per_m2": 2.79, "asymmetry": 0.02, "isotope": "2H", "quadrupole_coupling_size_MHz": 0.193, "highest_NQR_line_MHz": 0.146}, "H6": {"Vzz_1e21_V_per_m2": 2.61, "asymmetry": 0.09, "isotope": "2H", "quadrupole_coupling_size_MHz": 0.18, "highest_NQR_line_MHz": 0.139}, "H7": {"Vzz_1e21_V_per_m2": 2.69, "asymmetry": 0.03, "isotope": "2H", "quadrupole_coupling_size_MHz": 0.186, "highest_NQR_line_MHz": 0.141}, "H8": {"Vzz_1e21_V_per_m2": 2.73, "asymmetry": 0.03, "isotope": "2H", "quadrupole_coupling_size_MHz": 0.189, "highest_NQR_line_MHz": 0.143}, "H9": {"Vzz_1e21_V_per_m2": 2.85, "asymmetry": 0.07, "isotope": "2H", "quadrupole_coupling_size_MHz": 0.197, "highest_NQR_line_MHz": 0.151}, "H10": {"Vzz_1e21_V_per_m2": 2.81, "asymmetry": 0.04, "isotope": "2H", "quadrupole_coupling_size_MHz": 0.194, "highest_NQR_line_MHz": 0.148}, "H11": {"Vzz_1e21_V_per_m2": 2.73, "asymmetry": 0.02, "isotope": "2H", "quadrupole_coupling_size_MHz": 0.189, "highest_NQR_line_MHz": 0.143}, "H12": {"Vzz_1e21_V_per_m2": 2.71, "asymmetry": 0.03, "isotope": "2H", "quadrupole_coupling_size_MHz": 0.188, "highest_NQR_line_MHz": 0.142}, "H13": {"Vzz_1e21_V_per_m2": 2.71, "asymmetry": 0.03, "isotope": "2H", "quadrupole_coupling_size_MHz": 0.187, "highest_NQR_line_MHz": 0.142}, "N1": {"Vzz_1e21_V_per_m2": -9.23, "asymmetry": 0.13, "isotope": "14N", "quadrupole_coupling_size_MHz": 4.56, "highest_NQR_line_MHz": 3.57}, "N2": {"Vzz_1e21_V_per_m2": -7.84, "asymmetry": 0.21, "isotope": "14N", "quadrupole_coupling_size_MHz": 3.87, "highest_NQR_line_MHz": 3.11}, "S": {"Vzz_1e21_V_per_m2": 16.2, "asymmetry": 0.63, "isotope": "33S", "quadrupole_coupling_size_MHz": 27.1, "highest_NQR_line_MHz": 14.4}, "Cl": {"Vzz_1e21_V_per_m2": 34.9, "asymmetry": 0.14, "Vzz_axis": "towards a neighbouring C", "isotope": "35Cl", "quadrupole_coupling_size_MHz": 69.0, "highest_NQR_line_MHz": 34.6}}}, "structure": {"cell": {"a": 8.062, "b": 8.636, "c": 10.164, "alpha": 85.66, "beta": 83.37, "gamma": 71.85}, "sites": [["C", "2i", 0.0183, 0.1872, 0.3899], ["C", "2i", 0.0277, 0.6464, 0.6497], ["C", "2i", 0.0649, 0.3979, 0.2353], ["C", "2i", 0.1496, 0.0721, 0.3188], ["C", "2i", 0.1653, 0.5259, 0.5753], ["C", "2i", 0.1956, 0.283, 0.1624], ["C", "2i", 0.1829, 0.847, 0.9341], ["C", "2i", 0.238, 0.1201, 0.2047], ["C", "2i", 0.2722, 0.9756, 0.8861], ["C", "2i", 0.3003, 0.6747, 0.9019], ["C", "2i", 0.3139, 0.9776, 0.7353], ["C", "2i", 0.3812, 0.446, 0.4042], ["C", "2i", 0.4057, 0.6705, 0.7705], ["C", "2i", 0.41, 0.8078, 0.6952], ["C", "2i", 0.4697, 0.6294, 0.2306], ["C", "2i", 0.478, 0.4737, 0.2871], ["H", "2i", 0.0537, 0.8464, 0.5216], ["H", "2i", 0.0608, 0.8735, 0.8878], ["H", "2i", 0.1482, 0.8531, 0.0412], ["H", "2i", 0.1857, 0.944, 0.3501], ["H", "2i", 0.19, 0.0964, 0.9164], ["H", "2i", 0.1906, 0.399, 0.6121], ["H", "2i", 0.1921, 0.0255, 0.6867], ["H", "2i", 0.2219, 0.591, 0.9049], ["H", "2i", 0.2635, 0.321, 0.0735], ["H", "2i", 0.3401, 0.0289, 0.1496], ["H", "2i", 0.3947, 0.9496, 0.9324], ["H", "2i", 0.3911, 0.6278, 0.9782], ["H", "2i", 0.3928, 0.0589, 0.7046], ["N", "2i", 0.2547, 0.5639, 0.4712], ["N", "2i", 0.4773, 0.7514, 0.1782], ["S", "2i", 0.4463, 0.237, 0.446], ["Cl", "2i", 0.0162, 0.6007, 0.1784]], "relaxed_in": "r²SCAN+rVV10", "starting_structure": "a measured one from the Crystallography Open Database"}, "ground_state": {"method": "r²SCAN+rVV10", "program": "dft", "energy_above_hull_meV_per_atom": 253, "magnetic_order": "none"}, "notes_on_the_results": {"notes": ["By Löwdin's projections, Cl's p orbital along the axis of Vzz holds 1.28 electrons, and the two across it 1.93 each on average. These counts move charge from anions to cations, so they compare only between sites with like neighbours, and to about 0.03 electron. In our tests such counts followed large changes of a gradient, but not always those of about 10%.", "Where the asymmetry is near 1, Vzz's sign and axis say little.", "The remaining notes are on the crystal's structure and ground state.", "Its volume ends 8% smaller than in the measured structure from which it began. The calculation leaves out thermal and zero-point expansion.", "In our tests on crystals of molecules, so narrow a gap in r²SCAN+rVV10 was typically 25 to 40% narrower than HSE06's, which may itself be too narrow."]}, "run_times": {"this_property": ["r²SCAN+rVV10 single point with electric field gradients (66 atoms, 60 k-points): 35 s on 16 vCPUs (Intel Xeon).", "r²SCAN+rVV10 single point (66 atoms, 60 k-points): 47 s on 16 vCPUs (Intel Xeon).", "Together these used 22 vCPU-minutes."]}}